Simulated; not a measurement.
{"formula": "LaY2Si4", "space_group": "Immm", "property": "relaxed structure and formation energy", "method": {"name": "r²SCAN", "program": "dft", "known_error": "On alloys and other crystals with few anions or none in our tests, it missed measured formation enthalpies by 0.05 eV per atom and volumes by 1.5% on average. Its competing phases and elements may have used one too. Put on one zero, their energies agreed within 0.13 meV per atom in nine of ten, but about one magnetic run in fifty ended in another state."}, "notes": ["A learned potential took the relaxation's first steps, and DFT finished it. No distortion of lower symmetry was looked for, except any that an order of spins or orbitals brings, so the crystal may be unstable against one.", "The hull is built from a list of measured and predicted phases of these elements, in the same method. Most of those were relaxed by a learned potential and then loosely by DFT, which in a few left the potential's cell as it was.", "In our tests the cohesive energies of 22 transition metals missed by 0.4 eV per atom on average, and a compound carries its elements' errors in proportion.", "The states at the Fermi level are averaged over about 0.1 eV.", "A label such as Si1 counts that element's sites, in the structure's order.", "Our list of phases has no other structure of this formula, so none was compared."], "structure": {"cell": {"a": 3.911, "b": 4.393, "c": 17.606}, "sites": [["La", "2a", 0, 0, 0], ["Y", "4j", 0.5, 0, 0.1829], ["Si", "4i", 0, 0, 0.4322], ["Si", "4j", 0.5, 0, 0.3503]], "relaxed_in": "r²SCAN", "before_relaxation": {"source": "a calculated one from the Alexandria database", "space_group": "Immm", "cell": {"a": 3.912, "b": 4.381, "c": 17.612}, "sites": [["La", "2a", 0, 0, 0], ["Y", "4j", 0.5, 0, 0.1831], ["Si", "4i", 0, 0, 0.4323], ["Si", "4j", 0.5, 0, 0.3499]]}}, "values": {"formation_energy_eV_per_atom": -0.835, "energy_above_hull_meV_per_atom": 0, "cohesive_energy_eV_per_atom": 5.24, "band_gap_eV": 0.0, "states_at_fermi_level_per_eV_per_atom": 0.35, "unenhanced_sommerfeld_coefficient_mJ_per_K2_per_mol_of_atoms": 0.84, "density_g_per_cm3": 4.71, "volume_Å3_per_atom": 21.61, "magnetic_order": "none", "dimensions_of_bonding": 3, "is_polar": false, "nearest_neighbours_Å": {"Si–Si": 2.39, "Y–Si": 2.95, "La–Si": 3.17}, "neighbours": {"La": "12 Si (8 at 3.17 and 4 at 3.43 Å), 4 Y at 3.77 Å and 2 La at 3.91 Å", "Y": "7 Si (1 at 2.95, 2 at 2.99 and 4 at 3.00 Å), 2 La at 3.77 Å and 4 Y at 3.77 Å", "Si1": "3 Si (1 at 2.39 and 2 at 2.43 Å), 2 Y at 2.99 Å and 4 La at 3.17 Å", "Si2": "2 Si at 2.43 Å (107° apart), 5 Y (1 at 2.95 and 4 at 3.00 Å) and 2 La at 3.43 Å"}, "lowest_mixture_of_other_formulas": [{"formula": "YSi", "space_group": "Cmcm", "share_of_atoms": 0.571, "formation_energy_eV_per_atom": -0.9, "structure_is_from": "the Materials Project"}, {"formula": "LaSi2", "space_group": "I4_1/amd", "share_of_atoms": 0.429, "formation_energy_eV_per_atom": -0.705, "structure_is_from": "the Materials Project"}], "energy_above_that_mixture_meV_per_atom": -18}, "notes_on_the_results": {"notes": ["The formation energy is relative to double hcp La, hcp Y (ferromagnetic in r²SCAN, unlike the real metal; the moments lower it by about 40 meV per atom) and diamond Si.", "The relaxed crystal is itself among the listed phases, one from Alexandria.", "No lower state came from starting with parallel or opposed spins."]}, "run_times": {"relaxation_and_ground_state": ["The learned potential PET-MAD, first guess at the structure, which DFT may not use (7 atoms): 14 s on 4 vCPUs (AMD EPYC).", "r²SCAN single point, 9 runs: from 8 s (7 atoms, 200 k-points, light settings) to 19 s (14 atoms, 96 k-points, spin-polarised, light settings) on 4 vCPUs (AMD EPYC), summing to 2.0 min.", "r²SCAN single point, 3 runs (14 atoms, 100 k-points, spin-polarised, light settings): 5 to 11 s each on 16 vCPUs (AMD EPYC), summing to 24 s.", "r²SCAN relaxation, 2 runs (7 atoms): 13 s (320 k-points, 5 steps) and 14 s (640 k-points, 4 steps) on 16 vCPUs (AMD EPYC).", "r²SCAN single point with band energies (7 atoms, 320 k-points, bands at 282 k-points): 11 s on 16 vCPUs (AMD EPYC).", "Together these used 26 vCPU-minutes."]}}